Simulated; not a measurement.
{"formula": "BaCd2As2", "space_group": "P-3m1", "property": "self-trapping of a carrier as a small polaron", "of": {"carrier": "electron"}, "method": {"name": "r²SCAN+rVV10 supercell at one k-point, searched from several distortions in PBEsol, with the carrier's self-interaction avoided by taking its energy from an orbital of the distorted, neutral cell and its forces from a run with a twentieth of it", "program": "VASP 6.6.1, with our DFT code for the permittivities", "known_error": "In 34 cases in oxides and halides, of which only three were free holes, it agreed with measurement on whether a carrier traps itself."}, "notes": ["A starting distortion around a single atom was calculated for Cd and Ba, and for no other element."], "caution": "The crystal's structure or ground state is in some doubt; see the notes after the results.", "values": {"trapping_energy_eV": 0.0}, "structure": {"cell": {"a": 4.521, "c": 7.688}, "sites": [["Ba", "1a", 0, 0, 0], ["Cd", "2d", "1/3", "2/3", 0.3708], ["As", "2d", "1/3", "2/3", 0.7367]], "relaxed_in": "r²SCAN+rVV10", "starting_structure": "a calculated one from the Materials Project"}, "ground_state": {"method": "r²SCAN+rVV10", "program": "our DFT code", "energy_above_hull_meV_per_atom": 0, "magnetic_order": "none"}, "notes_on_the_results": {"notes": ["The supercell has 50 atoms, and its images lie 11.0 Å apart. In that cell, at one mean-value k-point, away from Γ, VASP relaxed three starting distortions with PBEsol, in which none bound the electron, and then the likeliest of them with r²SCAN+rVV10. In r²SCAN+rVV10, at that k-point, the undistorted cell's lowest empty orbital is 65% on Cd and 30% on As, counting only what lies within spheres about the atoms, which would miss much of it if it is s-like.", "No self-trapped electron was found. From the likeliest starting structure it spread too far to count as localised in both functionals, even when the forces that it exerts on the atoms were artificially increased. So the trapping energy is given as 0. A large polaron, wider than the cell, isn't ruled out.", "The remaining notes are on the crystal's structure and ground state.", "Learned potentials relaxed some other structures of this formula and put them higher, and DFT didn't calculate them, so one may still be lower.", "At its size, the gap in r²SCAN+rVV10 is typically 20 to 40% too narrow, by our tests, and can be under half the real one."]}, "run_times": {"this_property": ["Our DFT code, r²SCAN single point, 2 runs (5 atoms): 4 s (75 k-points) and 6 s (320 k-points) on 4 vCPUs (AMD EPYC).", "Our DFT code, r²SCAN single point with band energies, 5 runs (5 atoms, 196 k-points): from 5 s (bands at 6 k-points) to 11 s (bands at 118 k-points) on 4 vCPUs (AMD EPYC), summing to 35 s.", "Our DFT code, r²SCAN DFPT Γ-point phonons, permittivity and Born charges with their ground state (5 atoms, 320 k-points, 845-point k-mesh for the density and further k-points of its own for the field's response): 42 s on 16 vCPUs (AMD EPYC)."]}}